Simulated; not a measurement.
{"formula": "CaBi2SnO8", "space_group": "Cmmm", "property": "band gap under pressure", "method": {"name": "r²SCAN, from cells of slightly less and more volume with the shape and atoms relaxed, at 0 K", "program": "dft", "known_error": "In our tests of r²SCAN on nine mostly stiff crystals without moments, the gap's dE/d ln V was on average 1.0 eV from the measured one and its dE/dP 7 meV per GPa, though a soft crystal's error per GPa can be many times that."}, "notes": ["The remaining notes are on the crystal's structure and ground state.", "The ground state's two gaps alone don't show whether spin–orbit coupling has inverted the bands.", "The gap of an oxide of Zn, Cd, In or tetravalent Sn in r²SCAN is often half the real one."], "caution": "Some of these results are doubtful; see the notes after them.", "structure": {"cell": {"a": 6.79, "b": 7.122, "c": 6.729}, "sites": [["Ca", "2a", 0, 0, 0], ["Bi", "4l", 0, 0.5, 0.2515], ["Sn", "2d", 0, 0, 0.5], ["O", "4i", 0, 0.3181, 0], ["O", "4j", 0, 0.3016, 0.5], ["O", "8o", 0.1976, 0, 0.2716]], "relaxed_in": "r²SCAN", "starting_structure": "a calculated one from the Alexandria database"}, "values": {"gap_slope_with_pressure_meV_per_GPa": null, "gap_slope_with_log_volume_eV": null, "least_direct_gap_slope_with_log_volume_eV": null, "hydrostatic_bulk_modulus_GPa": 141}, "ground_state": {"method": "r²SCAN", "program": "dft", "energy_above_hull_meV_per_atom": 71, "band_gap_eV": 0.07, "band_gap_with_spin_orbit_eV": 0.12, "magnetic_order": "none"}, "notes_on_the_results": {"notes": ["With 1% less and more volume (steps of 0.01 in ln V), and the shape and atoms relaxed, the pressure changes by +1.45 and −1.37 GPa, which is a bulk modulus of 141 GPa. Each 1% of volume changes a by 0.33%, b by 0.48% and c by 0.19%.", "The r²SCAN gap falls under 0.05 eV, which counts as none, when stretched, so no slope is given. From the squeezed cell to the stretched one, the conduction bands begin 0.133, 0.074 and 0.018 eV above the top of the valence bands.", "Spin–orbit coupling may invert the bands, and these values, which leave it out, could then be far off."]}, "run_times": {"this_property": ["r²SCAN relaxation in a fixed cell, 6 runs (12 atoms, 576 k-points): from 10 s (2 steps) to 20 s (4 steps) on 16 vCPUs (AMD EPYC), summing to 90 s.", "r²SCAN single point with band energies, 3 runs (12 atoms): from 9 s (256 k-points, bands at 244 k-points) to 11 s (256 k-points, bands at 236 k-points) on 16 vCPUs (AMD EPYC), summing to 30 s.", "Together these used 32 vCPU-minutes."]}}